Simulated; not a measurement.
{"fragment": "CF3C(O)2CHC(CF3)O", "formula": "C5HO3F6", "face": "Ru(0001)", "about": "Part of a network of reactions for the thermal atomic layer deposition of Ru on itself. The slab was cut from the crystal at rev-vdW-DF2's lattice (a = 2.711, c = 4.276 Å), and is 6.4 Å thick, with its lowest 50% of atoms held. In rev-vdW-DF2's tests of this slab with Cl, CO and an adatom, a finer k-mesh than the energies' moved an energy of adsorption by up to 0.01 eV (0.5%), a wider cell (where the site was the same) by 0.01 eV (0.6%), and more held layers by 0.07 eV (3.3%), where the percentages are of those energies' mean size.", "method": "Plane-wave PAW DFT. rev-vdW-DF2 made the structures and vibrations, from starts that learned potentials proposed, and r²SCAN+rVV10, optB88-vdW and RPBE are single points on those structures. optB88-vdW is close kin to rev-vdW-DF2, so their agreement shows little, and RPBE has no dispersion, so it binds large fragments too weakly. A star marks what is adsorbed. Each fragment is alone in its cell on a clean face, where a film that grows is crowded and rough. Energies are electronic, with no zero-point energy unless they say so. The slab is Ru100, with its lowest 50 atoms held, in a cell of 1.59 nm² by 25 Å, with a dipole correction. Its k-mesh is 2×2 shifted for structures and 3×3 shifted for energies, which are extrapolated from a Gaussian smearing of 0.2 eV. Each energy had a search for lower electronic states. rev-vdW-DF2's also tested for a magnet, and the other methods have spin only where it found one. Free molecules and solids were relaxed in rev-vdW-DF2 too, in cells and meshes of their own, and each method has one cutoff for them and the slab. Atoms count as bonded within 1.22 times the sum of their covalent radii plus 0.1 Å, and hollows of different stacking aren't told apart. Wavenumbers are with the slab held still, so by the reduced mass the stretch of a bond to one of its atoms is too low, by up to about half where that atom is much the lighter.", "search": "The learned potential PET-MAD relaxed 112 starts, which were made by docking it at random sites. It then tried 96 changes to the lowest. Another learned potential relaxed 144 more starts. DFT relaxed 4 of the proposed structures.", "known_errors": ["Against 9 binding energies of H, O and small molecules on Ru, Rh and Ir, derived from measurements, the mean absolute error was 0.33 eV (29% of the mean size) in rev-vdW-DF2, 0.49 (43%) in r²SCAN+rVV10, 0.33 (29%) in optB88-vdW and 0.29 (25%) in RPBE. In rev-vdW-DF2, all of them were too strong. RPBE's error is mostly that of NH₃ and two alkanes, which it binds too weakly or not at all. In rev-vdW-DF2, 7 differences between them of over 0.2 eV (0.61 on average) were 25% off, and 100% had the right sign. So rev-vdW-DF2 missed our pass mark (0.2 eV and 25%, with differences under 50% off and 85% right in sign). Trends between faces are barely tested. No measured case had a halogen, a precursor or a large ligand, or was on Mo or a compound.", "A random 75 early fragments were searched again, about three times as hard and from another seed. In rev-vdW-DF2 that found a state over 0.1 eV lower (3% of a mean formation energy) in 6 of them, by at most 0.8 eV. The larger ones among them had had about 50 to 65 starts on PET-MAD, where later ones have 112."], "first_starts_that_became_something_else_on_PET-MAD": {"hfac* + O*": 33, "CHC(CF3)O* + CF3C(O)O*": 4, "cyclo[C(CF3)(O)CH(C(CF3)(O))O]*": 4, "CF3C(O)CHOC(CF3)O*": 2, "others": 1}, "formation_energy_eV": {"reaction": "3 H2O(g) + 5 CH4(g) + 6 HF(g) → CF3C(O)2CHC(CF3)O* + 15.5 H2(g)", "rev-vdW-DF2": 8.21, "r²SCAN+rVV10": 8.49, "optB88-vdW": 7.87, "RPBE": 12.11, "range": "4.24 eV, 46% of their mean size (0.62 eV without RPBE)", "signs": "agree"}, "in_rev-vdW-DF2": {"bonded": "O to 1 Ru (×2); C to 1 Ru (×2); O to 2 Ru", "bonds_to_the_slab_Å": {"O1–Ru(s)": [2.02], "C2–Ru(s)": [2.26], "C3–Ru(s)": [2.23], "O6–Ru(s)": [1.99], "O7–Ru(s)": [2.05, 2.35]}, "own_bonds_Å": {"O1–C2": 1.34, "C2–C3": 1.44, "C3–C5": 1.54, "C5–O6": 1.37, "C5–O7": 1.45, "C5–C8": 1.56, "C8–F9": 1.35, "C8–F10": 1.35, "C8–F11": 1.35, "C2–C12": 1.53, "C12–F13": 1.34, "C12–F14": 1.35, "C12–F15": 1.39}, "bader_charge_e": -1.67, "bader_charges_e": {"O1": -0.99, "C2": 0.56, "C3": -0.13, "C5": 1.02, "O6": -0.98, "O7": -0.94, "C8": 1.77, "F9": -0.62, "F10": -0.63, "F11": -0.62, "C12": 1.7, "F13": -0.61, "F14": -0.64, "F15": -0.63}, "work_function_eV": {"clean": 5.29, "with_it": 5.69}, "d_band_centre_of_the_bonded_atoms_when_clean_eV": -1.46, "largest_move_of_a_slab_atom_Å": 0.16, "wavenumbers_cm-1": "51 53 57 62 78 85 111 136 173 191 207 238 283 309 326 365 395 444 466 483 500 511 521 548 578 618 652 664 703 760 788 863 896 963 992 1022 1096 1103 1117 1133 1189 1217 1258 1359 3050", "poses_and_their_eV_above_it_on_the_structures_mesh": [["O to 1 Ru (×2); C to 1 Ru (×2); O to 2 Ru", 0.0], ["O to 2 Ru (×2); C to 1 Ru (×2); O to 1 Ru", 0.18]], "structure_Å": "O1 0.00 0.00 2.04; C2 0.51 1.23 2.19; C3 1.91 1.59 2.20; H4 2.13 2.54 2.69; C5 3.04 0.56 2.37; O6 2.71 -0.67 1.86; O7 4.26 1.05 1.75; C8 3.39 0.38 3.88; F9 2.32 -0.08 4.56; F10 3.76 1.56 4.43; F11 4.41 -0.49 4.04; C12 -0.42 2.11 3.01; F13 -0.52 1.66 4.27; F14 -0.06 3.41 3.07; F15 -1.71 2.08 2.49; Ru(s) -0.26 -0.34 0.06; Ru(s) 1.13 1.98 0.15; Ru(s) 2.44 -0.44 -0.09; Ru(s) 5.13 -0.31 0.04; Ru(s) 3.83 2.01 -0.01"}, "run_times": ["a search for a fragment's poses with the learned potential PET-MAD (115 atoms): 979 s on 16 vCPUs (AMD EPYC).", "relaxations with a learned potential, and not DFT (115 atoms): 51 s on one shared H100.", "rev-vdW-DF2 relaxation of a slab, 5 runs (100 to 115 atoms): 82 to 406 s each on 16 vCPUs (AMD EPYC, Intel Xeon).", "rev-vdW-DF2 single point on a slab, with a search for lower electronic states, 2 runs (100 atoms): 47 to 779 s each on 16 vCPUs (AMD EPYC).", "r²SCAN+rVV10 single point on a slab, with a search for lower electronic states, 2 runs (100 to 115 atoms): 266 to 489 s each on 16 vCPUs (AMD EPYC).", "optB88-vdW single point on a slab, with a search for lower electronic states, 2 runs (100 to 115 atoms): 78 to 159 s each on 16 vCPUs (AMD EPYC, Intel Xeon).", "RPBE single point on a slab, with a search for lower electronic states, 2 runs (100 to 115 atoms): 54 to 109 s each on 16 vCPUs (AMD EPYC).", "a run of the DFT code that needed more memory (115 atoms): 2,309 s on 16 vCPUs (Intel Xeon).", "rev-vdW-DF2 single point on a slab, with a search for lower electronic states (115 atoms): 860 s on 32 vCPUs (Intel Xeon).", "rev-vdW-DF2 force constants of an adsorbate by finite differences in the DFT code, 3 runs (115 atoms): 1,360 to 1,751 s each on 16 vCPUs (Intel Xeon)."]}